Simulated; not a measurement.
{"formula": "Ca2Ir4Ge3Sb", "space_group": "P-4m2", "property": "optical response and colour of a metal", "method": {"name": "r²SCAN", "program": "dft", "known_error": "In our tests on 21 metals, its reflectance near 633 nm missed the measured one by 4 percentage points in the median, but by 19 to 28 in copper, TiN and AuAl₂, and in an earlier test by 38 in VN."}, "notes": ["The spectrum is that of independent particles, without local fields or spin–orbit coupling. The free electrons' damping isn't calculated, but taken as 0.1 eV. The transitions between bands are smeared by 0.1 eV, and their lifetimes, which would smooth peaks and dips, are left out.", "A reflectance is a flat surface's at normal incidence, and the colour is that of its mirror reflection in daylight. They and ε are means over polarisations. The film is free-standing and has that mean ε, and the sunlight is AM1.5G. The sphere is far smaller than the wavelength, and a value for a range is a mean over photon energy.", "The lowest plasmon is taken as the first energy at which ε₁ rises through zero with an ε₂ under 2, or under 5 if that zero is sharp. The strongest peak of energy loss can lie far higher. Over 8 eV ε₁ often grazes zero, so the plasmon can be many eV wide, and another zero could have counted. Its energy hasn't been tested against measurement."], "values": {"unscreened_plasma_energy_of_free_electrons_eV": 3.68, "least_unscreened_plasma_energy_over_polarisations_eV": 2.55, "polarisation_of_plasmon_and_onset": "across c", "lowest_plasmon_eV": 18.29, "interband_onset_eV": null, "reflectance_percent": {"450 nm": 45, "550 nm": 55, "633 nm": 60, "650 nm": 61}, "permittivity_at_633_nm": {"ε1": -6.8, "ε2": 16}, "interband_ε2": {"0.5 eV": 49, "0.75 eV": 43, "1 eV": 29, "1.25 eV": 25, "1.5 eV": 33, "2 eV": 15, "3 eV": 9.7, "5 eV": 6.5}, "plasmonic_quality_−ε1/ε2_at_633_nm": 0.42, "colour_CIELAB": {"L*": 79, "a*": 0, "b*": 10, "C*": 10}, "sunlight_absorbed_by_an_opaque_piece_percent": 43, "daylight_through_a_10_nm_film_percent": 31, "width_of_hyperbolic_range_eV": 0.0, "absorption_of_a_small_sphere_in_water_um2_per_um3": {"400 to 700 nm": 21, "700 to 1350 nm": 5.5}, "mean_interband_ε2_from_800_to_2500_nm": 34}, "structure": {"cell": {"a": 4.266, "c": 10.318}, "sites": [["Ca", "2g", 0, 0.5, 0.2394], ["Ir", "1a", 0, 0, 0], ["Ir", "1b", 0.5, 0.5, 0], ["Ir", "2g", 0, 0.5, 0.6367], ["Ge", "1c", 0.5, 0.5, 0.5], ["Ge", "2g", 0, 0.5, 0.8746], ["Sb", "1d", 0, 0, 0.5]], "relaxed_in": "r²SCAN", "starting_structure": "a calculated one from the Alexandria database"}, "ground_state": {"method": "r²SCAN", "program": "dft", "energy_above_hull_meV_per_atom": 71, "magnetic_order": "none"}, "notes_on_the_results": {"notes": ["The free electrons' plasma energy is 3.68 eV (4.1 across c and 2.6 along c). The plasmon is given for light polarised across c, where the crystal conducts best. That polarisation's ε₁ first rises through zero at 1.30 eV, but with an ε₂ of 17 that is too damped to count as a plasmon. The lowest zero that is sharp, or has little loss, is the plasmon at 18.29 eV.", "Up to 8 eV, the mean ε₂ of the transitions between bands has local peaks of 33 at 1.5 eV and 8.5 at 6.6 eV. For light polarised across c, the ε₂ of the transitions between bands is already over 1 at 0.3 eV, the lowest energy that is looked at, so no onset is given. A clear window, in which it stays under 1 just above the plasmon, is looked for only where the plasmon lies under 5 eV.", "At 633 nm, by axis, ε is −1.4 + 16i across c and −18 + 17i along c. Depending on the polarisation, it reflects 52% across c and 75% along c, a contrast of 23 points.", "The absorption of a small sphere of it in water has no strong, clear peak between 0.5 and 5 eV, but rises to 43 μm² per μm³ by 5 eV. The sphere's plasmon needs ε₁ near −3.5 and a small ε₂.", "From 0.3 eV, the lowest energy that is looked at, to 1.29 eV, ε₁ is negative for one polarisation and positive for another, and that is the widest of several such stretches. But to count as hyperbolic it has to be larger in size than ε₂ in both, and no such range is 0.05 eV wide. Within that stretch it comes nearest at 0.54 eV, where ε is −37 + 57i across c and 26 + 53i along c."]}, "run_times": {"this_property": ["r²SCAN single point with independent-particle optics (10 atoms, 294 k-points, 147-point k-mesh for the optics, 161 bands, k·p interpolation between the k-points): 1.8 min on 4 vCPUs (AMD EPYC)."]}}